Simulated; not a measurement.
{"material": "Ti₂Cu₃ on SiGe(110)", "family": "metallic compounds on silicon and germanium", "design": {"semiconductor": "SiGe", "face": "(110)", "contact": "Ti2Cu3"}, "name": "Ti₂Cu₃ on SiGe(110)", "semiconductor": "SiGe", "semiconductor_face": "(110)", "contact": "Ti2Cu3", "contact_structure": "relaxed from COD 1525232", "contact_space_group": "P4/nmm", "spin": "none, so any magnetic order is left out", "terminating_element": null, "segregated_element": null, "method": "Periodic cells of alternating semiconductor and contact, each with two interfaces and its own orientation of the contact, which takes the strain. The learned potential PET-MAD chose each cell's endings and arrangement. Our DFT code then relaxed all but the semiconductor's middle in r²SCAN (PAW, 480 eV). A barrier joins r²SCAN's Fermi level to the bulk's HSE06 band edges through the electrostatic potential in that middle, with spin–orbit coupling in the valence edge. It and the interface energy are means of the cell's two interfaces. The interface energy is against the bulk semiconductor and the strained contact, whose strain energy is the learned potential's, at the chemical potentials given, which are in the middle of any range that is left free, and against the pure element for any added atoms. That with no reservoir has each cell at the potentials that favour it least, of those that the two crystals allow. A relaxation has settled once its forces are under 0.12 eV/Å and the next step promises under 0.03 eV, or once they are under 0.35 eV/Å and two steps have gained under 0.03 eV.", "check_against_measurements": {"summary": "This method failed its comparison with measurements on such contacts. Against published barriers of 12 compound contacts on Si and Ge, half of them sputtered nitrides and most with one reading, it was 0.30 eV off (root mean square). The difference between two contacts was 0.36 eV off, which is worse than the 0.26 eV of predicting none, and had the right sign in only 7 of 18 pairs that differ by 0.2 eV or more. Three of the nitrides, including the worst miss, had an amorphous layer at the interface, which the calculation lacks, but it fails without them too. SiGe and interface energies are unchecked. So these values are this method's, and aren't known to be a real contact's.", "properties": {}}, "notes": ["every interface is clean and at 0 K; the search lets the outer 3 to 4 Å of each crystal mix, which for a reactive metal can take up most or all of the contact, as that may be only 11 Å thick", "the search is short and can miss the lowest arrangement, and the barriers have no image lowering or band bending", "the k-mesh is shifted to leave out the zone's centre, so states at a band's very edge aren't sampled; a negative barrier means that the Fermi level lies in the band, and its size is rough", "VASP supplied the band edges' small steps from the k-mesh to the true extrema, and the spin–orbit shift", "SiGe is an ordered crystal, which stands for the alloy with equal parts"], "caution": "Some of these results are doubtful; see the notes after them.", "electron_barrier_eV": 0.47, "hole_barrier_eV": 0.56, "hse06_band_gap_eV": 1.03, "interface_energy_J_per_m2": -0.15, "interface_energy_with_no_reservoir_J_per_m2": 0.16, "values_are": "means over the cells", "cells_without_a_result": 0, "barrier_standard_error_eV": 0.1, "barrier_standard_error_is": "from the 0.14 eV by which such a contact's cells usually scatter", "chemical_potentials_against_the_elements_eV": {"Si": 0.01, "Ge": 0.01, "Ti": -0.17, "Cu": -0.11}, "cells": [{"contact_face": "(001)", "contact_strains_percent": [2.5, -3.4], "area_angstrom2": 87.0, "formula": "Cu54Ge54Si54Ti56", "electron_barrier_eV": 0.43, "hole_barrier_eV": 0.61, "interface_energy_J_per_m2": -0.11, "depth_of_the_deepest_atom_whose_bonding_differs_from_the_bulks_angstrom": 4.1, "k_mesh": [4, 4, 1], "largest_force_eV_per_angstrom": 0.076, "relaxation_settled": true, "thickest_mixed_layer_angstrom": 3.4, "contact_atoms": 110, "contact_atoms_over_3.6_angstrom_from_the_semiconductors": 68, "structure_from_the_learned_potential": {"lattice_angstrom": [[7.841, 5.545, 0.0], [-7.841, 5.545, 0.0], [-3.84, 2.358, 42.764]], "species": ["Cu", "Cu", "Cu", "Cu", "Cu", "Cu", "Cu", "Cu", "Cu", "Ti", "Ti", "Ti", "Ti", "Ti", "Ti", "Ti", "Ti", "Ti", "Si", "Ti", "Ti", "Ti", "Ti", "Ti", "Ti", "Ti", "Si", "Ti", "Ge", "Si", "Ge", "Ge", "Si", "Ge", "Si", "Si", "Ti", "Ge", "Si", "Si", "Ti", "Ge", "Ge", "Ge", "Ge", "Si", "Si", "Si", "Ge", "Si", "Ge", "Si", "Si", "Si", "Si", "Ge", "Ge", "Ge", "Ge", "Si", "Si", "Si", "Si", "Ge", "Ge", "Ge", "Ge", "Si", "Si", "Si", "Si", "Ge", "Ge", "Ge", "Ge", "Si", "Si", "Si", "Si", "Ge", "Ge", "Ge", "Ge", "Si", "Si", "Si", "Si", "Ge", "Ge", "Ge", "Ge", "Si", "Si", "Si", "Si", "Ge", "Ge", "Ge", "Ge", "Si", "Si", "Si", "Si", "Ge", "Ge", "Ge", "Ge", "Si", "Ge", "Si", "Ge", "Ge", "Ge", "Si", "Si", "Si", "Ge", "Si", "Ge", "Ge", "Si", "Ge", "Si", "Ge", "Ge", "Si", "Ti", "Ti", "Ti", "Si", "Ge", "Ge", "Ge", "Ge", "Si", "Ti", "Ti", "Ti", "Ti", "Ge", "Ti", "Ti", "Ti", "Si", "Si", "Si", "Ti", "Ti", "Ti", "Ti", "Ti", "Ti", "Ti", "Ti", "Ti", "Cu", "Cu", "Cu", "Cu", "Cu", "Cu", "Cu", "Cu", "Cu", "Cu", "Cu", "Cu", "Cu", "Cu", "Cu", "Cu", "Cu", "Cu", "Ti", "Ti", "Ti", "Ti", "Ti", "Ti", "Ti", "Ti", "Ti", "Cu", "Cu", "Cu", "Cu", "Cu", "Cu", "Cu", "Cu", "Cu", "Cu", "Cu", "Cu", "Cu", "Cu", "Cu", "Cu", "Cu", "Cu", "Ti", "Ti", "Ti", "Ti", "Ti", "Ti", "Ti", "Ti", "Ti", "Cu", "Cu", "Cu", "Cu", "Cu", "Cu", "Cu", "Cu", "Cu"], "cartesian_positions_angstrom": [[4.25, 7.472, -15.918], [6.822, 5.542, -15.868], [1.679, 9.327, -15.853], [2.482, 5.053, -15.834], [-1.768, 4.401, -15.758], [-4.356, 6.372, -15.792], [0.851, 2.733, -15.827], [-2.528, 8.679, -15.672], [-0.141, 7.013, -15.652], [-3.979, 4.146, -14.511], [-6.594, 5.982, -14.658], [-1.386, 2.158, -14.558], [2.093, 7.185, -14.416], [4.641, 5.304, -14.417], [0.376, 4.773, -14.27], [2.991, 2.973, -14.286], [-2.229, 6.564, -14.181], [-0.394, 9.206, -14.04], [4.31, 7.539, -13.13], [0.689, 2.366, -12.822], [-1.979, 3.976, -12.508], [0.077, 6.957, -12.378], [-4.679, 6.344, -12.436], [2.348, 9.025, -12.359], [-2.668, 8.746, -12.471], [2.835, 5.827, -11.972], [-7.02, 5.481, -12.349], [6.155, 5.986, -12.218], [0.459, 4.571, -11.647], [-2.337, 6.301, -11.592], [2.789, 3.232, -11.571], [-0.307, 9.26, -11.265], [-3.85, 4.659, -10.65], [-0.753, 2.466, -10.611], [1.945, 7.84, -10.256], [4.674, 4.692, -10.384], [4.607, 7.616, -10.267], [1.429, 1.236, -10.115], [0.729, 5.662, -9.575], [7.062, 5.548, -9.684], [-3.814, 7.401, -9.634], [-1.123, 7.257, -9.792], [3.099, 6.031, -8.961], [-0.198, 9.822, -7.721], [-3.903, 4.378, -8.119], [1.876, 8.592, -7.998], [-1.983, 2.77, -8.065], [1.97, 2.585, -7.902], [3.876, 4.012, -7.737], [-1.97, 8.209, -7.722], [0.052, 4.079, -7.844], [-3.908, 5.495, -5.934], [-0.066, 0.087, -5.8], [0.074, 5.512, -5.903], [3.915, 5.579, -5.873], [1.959, 7.029, -5.994], [-1.926, 6.823, -5.803], [5.844, 7.034, -5.95], [-5.867, 6.885, -5.859], [-1.96, 8.317, -3.921], [1.96, 2.772, -3.921], [1.96, 8.317, -3.921], [-1.96, 2.772, -3.921], [-3.921, 4.158, -3.921], [0.0, 9.703, -3.921], [0.0, 4.158, -3.921], [3.921, 4.158, -3.921], [0.0, 0.0, -1.96], [3.921, 5.545, -1.96], [-3.921, 5.545, -1.96], [0.0, 5.545, -1.96], [-1.96, 6.931, -1.96], [-5.881, 6.931, -1.96], [1.96, 6.931, -1.96], [5.881, 6.931, -1.96], [1.96, 2.772, 0.0], [-1.96, 2.772, 0.0], [-1.96, 8.317, 0.0], [1.96, 8.317, 0.0], [0.0, 9.703, 0.0], [3.921, 4.158, 0.0], [-3.921, 4.158, 0.0], [0.0, 4.158, 0.0], [3.921, 5.545, 1.96], [0.0, 5.545, 1.96], [-7.841, 5.545, 1.96], [-3.921, 5.545, 1.96], [-5.881, 6.931, 1.96], [5.881, 6.931, 1.96], [-1.96, 6.931, 1.96], [1.96, 6.931, 1.96], [-1.96, 2.772, 3.921], [1.96, 8.317, 3.921], [1.96, 2.772, 3.921], [-1.96, 8.317, 3.921], [3.921, 4.158, 3.921], [0.0, 4.158, 3.921], [0.0, 9.703, 3.921], [-3.921, 4.158, 3.921], [-0.01, 5.554, 5.867], [-3.914, 5.52, 5.9], [3.902, 5.545, 5.898], [0.011, -0.004, 5.905], [5.876, 6.914, 5.877], [1.954, 6.942, 5.908], [-5.87, 6.914, 5.859], [-1.965, 6.939, 5.882], [-1.961, 8.428, 7.772], [-0.034, 4.122, 7.775], [1.928, 2.774, 7.79], [-3.884, 4.104, 7.869], [3.881, 4.169, 7.871], [0.025, 9.74, 7.914], [1.944, 8.305, 7.918], [-1.939, 2.669, 7.885], [-3.887, 5.692, 9.695], [-1.952, 7.118, 9.717], [-0.176, 5.506, 9.715], [-5.94, 6.912, 9.722], [2.004, 6.88, 9.873], [3.965, 5.493, 9.897], [5.955, 6.894, 9.921], [0.024, 10.954, 10.011], [-1.103, 4.042, 11.432], [1.683, 2.974, 11.565], [-3.524, 4.829, 11.802], [-3.649, 7.305, 11.988], [-2.97, 2.475, 12.008], [1.034, 5.452, 12.058], [0.262, 9.529, 12.032], [-1.012, 7.427, 12.128], [3.927, 4.533, 12.125], [2.246, 7.906, 12.157], [-5.872, 6.676, 13.231], [5.741, 6.175, 13.346], [-0.292, 2.648, 13.493], [-1.922, 5.45, 13.701], [-4.885, 4.304, 13.976], [-2.075, 9.072, 13.984], [0.072, 10.869, 14.152], [2.443, 3.494, 14.164], [3.298, 6.293, 14.175], [0.748, 7.666, 14.337], [0.438, 5.076, 14.44], [-2.707, 2.906, 14.66], [-3.615, 7.108, 14.785], [-5.991, 6.738, 15.895], [5.93, 6.212, 15.948], [-1.316, 7.123, 16.103], [-0.458, 3.317, 16.133], [3.005, 8.136, 16.213], [-3.169, 4.983, 16.246], [4.039, 3.728, 16.262], [0.404, 9.648, 16.317], [1.685, 5.569, 16.438], [3.829, 6.022, 17.601], [1.774, 3.239, 17.572], [-2.593, 2.756, 17.613], [-3.682, 7.104, 17.594], [-1.744, 9.577, 17.646], [0.045, 0.91, 17.623], [-5.277, 4.741, 17.651], [0.771, 7.573, 17.684], [-0.72, 5.244, 17.751], [1.501, 5.474, 18.95], [2.975, 8.057, 18.848], [-3.001, 4.988, 18.868], [3.869, 3.785, 18.876], [5.829, 6.198, 18.9], [-0.409, 3.03, 18.871], [-1.433, 7.402, 18.822], [0.45, 9.823, 18.933], [-5.714, 6.768, 18.916], [1.739, 3.355, 20.292], [3.58, 5.927, 20.265], [-2.608, 2.823, 20.238], [-3.516, 7.134, 20.242], [-1.749, 9.571, 20.279], [0.046, 0.9, 20.333], [-0.809, 5.244, 20.296], [0.825, 7.648, 20.268], [-5.189, 4.624, 20.285], [1.434, 5.505, 21.676], [3.002, 8.018, 21.647], [-2.987, 5.025, 21.667], [3.891, 3.756, 21.656], [5.725, 6.242, 21.682], [-0.46, 3.058, 21.69], [-1.361, 7.407, 21.659], [0.478, 9.802, 21.687], [-5.63, 6.751, 21.692], [1.736, 3.337, 22.934], [3.559, 5.9, 22.915], [-2.664, 2.849, 22.901], [-3.515, 7.17, 22.916], [-1.759, 9.596, 22.9], [0.058, 0.915, 22.948], [-0.765, 5.272, 22.914], [0.844, 7.612, 22.911], [-5.162, 4.626, 22.93], [1.376, 5.506, 24.366], [3.029, 8.0, 24.288], [-2.987, 5.031, 24.316], [3.906, 3.747, 24.322], [5.698, 6.211, 24.303], [-0.424, 3.112, 24.327], [-1.322, 7.416, 24.295], [0.441, 9.823, 24.296], [-5.637, 6.761, 24.351], [1.792, 3.34, 25.757], [3.555, 5.856, 25.722], [-2.642, 2.848, 25.608], [-3.514, 7.241, 25.741], [-1.804, 9.554, 25.672], [0.034, 0.96, 25.676], [-0.759, 5.301, 25.739], [0.833, 7.616, 25.692], [-5.163, 4.589, 25.647]]}, "structure_relaxed_in_r2scan": {"lattice_angstrom": [[7.841, 5.545, 0.0], [-7.841, 5.545, 0.0], [-3.606, 2.385, 42.666]], "species": ["Cu", "Cu", "Cu", "Cu", "Cu", "Cu", "Cu", "Cu", "Cu", "Ti", "Ti", "Ti", "Ti", "Ti", "Ti", "Ti", "Ti", "Ti", "Si", "Ti", "Ti", "Ti", "Ti", "Ti", "Ti", "Ti", "Si", "Ti", "Ge", "Si", "Ge", "Ge", "Si", "Ge", "Si", "Si", "Ti", "Ge", "Si", "Si", "Ti", "Ge", "Ge", "Ge", "Ge", "Si", "Si", "Si", "Ge", "Si", "Ge", "Si", "Si", "Si", "Si", "Ge", "Ge", "Ge", "Ge", "Si", "Si", "Si", "Si", "Ge", "Ge", "Ge", "Ge", "Si", "Si", "Si", "Si", "Ge", "Ge", "Ge", "Ge", "Si", "Si", "Si", "Si", "Ge", "Ge", "Ge", "Ge", "Si", "Si", "Si", "Si", "Ge", "Ge", "Ge", "Ge", "Si", "Si", "Si", "Si", "Ge", "Ge", "Ge", "Ge", "Si", "Si", "Si", "Si", "Ge", "Ge", "Ge", "Ge", "Si", "Ge", "Si", "Ge", "Ge", "Ge", "Si", "Si", "Si", "Ge", "Si", "Ge", "Ge", "Si", "Ge", "Si", "Ge", "Ge", "Si", "Ti", "Ti", "Ti", "Si", "Ge", "Ge", "Ge", "Ge", "Si", "Ti", "Ti", "Ti", "Ti", "Ge", "Ti", "Ti", "Ti", "Si", "Si", "Si", "Ti", "Ti", "Ti", "Ti", "Ti", "Ti", "Ti", "Ti", "Ti", "Cu", "Cu", "Cu", "Cu", "Cu", "Cu", "Cu", "Cu", "Cu", "Cu", "Cu", "Cu", "Cu", "Cu", "Cu", "Cu", "Cu", "Cu", "Ti", "Ti", "Ti", "Ti", "Ti", "Ti", "Ti", "Ti", "Ti", "Cu", "Cu", "Cu", "Cu", "Cu", "Cu", "Cu", "Cu", "Cu", "Cu", "Cu", "Cu", "Cu", "Cu", "Cu", "Cu", "Cu", "Cu", "Ti", "Ti", "Ti", "Ti", "Ti", "Ti", "Ti", "Ti", "Ti", "Cu", "Cu", "Cu", "Cu", "Cu", "Cu", "Cu", "Cu", "Cu"], "cartesian_positions_angstrom": [[4.118, 7.503, -15.858], [6.694, 5.604, -15.827], [1.532, 9.36, -15.825], [2.358, 5.063, -15.818], [-1.926, 4.465, -15.721], [-4.521, 6.356, -15.782], [0.701, 2.706, -15.798], [-2.686, 8.726, -15.655], [-0.269, 7.032, -15.634], [-4.156, 4.186, -14.429], [-6.755, 5.963, -14.542], [-1.516, 2.222, -14.533], [1.974, 7.225, -14.35], [4.496, 5.34, -14.37], [0.274, 4.818, -14.274], [2.857, 2.951, -14.314], [-2.392, 6.605, -14.177], [-0.523, 9.243, -14.003], [4.205, 7.573, -13.118], [0.554, 2.371, -12.844], [-2.115, 4.035, -12.496], [-0.081, 6.938, -12.482], [-4.812, 6.401, -12.376], [2.267, 9.04, -12.272], [-2.761, 8.771, -12.446], [2.751, 5.924, -11.871], [-7.101, 5.5, -12.174], [6.117, 6.072, -12.249], [0.366, 4.595, -11.679], [-2.473, 6.353, -11.566], [2.657, 3.328, -11.71], [-0.324, 9.146, -11.224], [-3.964, 4.713, -10.616], [-0.846, 2.522, -10.619], [1.814, 7.802, -10.203], [4.749, 4.798, -10.443], [4.509, 7.705, -10.228], [1.365, 1.418, -10.064], [0.678, 5.683, -9.595], [7.113, 5.517, -9.772], [-3.858, 7.818, -9.74], [-1.253, 7.199, -9.736], [3.118, 5.966, -8.995], [-0.161, 9.85, -7.758], [-3.9, 4.331, -8.114], [1.896, 8.547, -7.956], [-1.986, 2.721, -8.044], [1.923, 2.639, -7.848], [3.832, 4.029, -7.645], [-1.96, 8.288, -7.706], [0.013, 4.117, -7.816], [-3.9, 5.5, -5.943], [-0.05, 0.074, -5.8], [0.057, 5.537, -5.88], [3.925, 5.597, -5.83], [1.959, 7.017, -5.975], [-1.938, 6.852, -5.823], [5.864, 7.021, -5.933], [-5.866, 6.877, -5.858], [-1.96, 8.317, -3.921], [1.96, 2.772, -3.921], [1.96, 8.317, -3.921], [-1.96, 2.772, -3.921], [-3.921, 4.158, -3.921], [0.0, 9.703, -3.921], [0.0, 4.158, -3.921], [3.921, 4.158, -3.921], [0.0, 0.0, -1.96], [3.921, 5.545, -1.96], [-3.921, 5.545, -1.96], [0.0, 5.545, -1.96], [-1.96, 6.931, -1.96], [-5.881, 6.931, -1.96], [1.96, 6.931, -1.96], [5.881, 6.931, -1.96], [1.96, 2.772, 0.0], [-1.96, 2.772, 0.0], [-1.96, 8.317, 0.0], [1.96, 8.317, 0.0], [0.0, 9.703, 0.0], [3.921, 4.158, 0.0], [-3.921, 4.158, 0.0], [0.0, 4.158, 0.0], [3.921, 5.545, 1.96], [0.0, 5.545, 1.96], [-7.841, 5.545, 1.96], [-3.921, 5.545, 1.96], [-5.881, 6.931, 1.96], [5.881, 6.931, 1.96], [-1.96, 6.931, 1.96], [1.96, 6.931, 1.96], [-1.96, 2.772, 3.921], [1.96, 8.317, 3.921], [1.96, 2.772, 3.921], [-1.96, 8.317, 3.921], [3.921, 4.158, 3.921], [0.0, 4.158, 3.921], [0.0, 9.703, 3.921], [-3.921, 4.158, 3.921], [-0.013, 5.557, 5.858], [-3.915, 5.526, 5.893], [3.902, 5.546, 5.889], [0.004, 0.006, 5.893], [5.867, 6.924, 5.879], [1.955, 6.938, 5.898], [-5.876, 6.906, 5.845], [-1.967, 6.941, 5.877], [-1.956, 8.44, 7.752], [-0.025, 4.118, 7.756], [1.931, 2.768, 7.757], [-3.894, 4.119, 7.868], [3.871, 4.156, 7.848], [0.03, 9.754, 7.898], [1.939, 8.312, 7.89], [-1.94, 2.676, 7.889], [-3.9, 5.738, 9.677], [-1.902, 7.093, 9.664], [-0.116, 5.525, 9.666], [-5.959, 6.974, 9.73], [2.019, 6.894, 9.85], [3.961, 5.478, 9.857], [5.926, 6.883, 9.92], [0.025, 10.974, 9.993], [-1.034, 4.122, 11.382], [1.704, 3.13, 11.507], [-3.559, 4.887, 11.785], [-3.641, 7.369, 11.911], [-2.889, 2.573, 11.968], [1.067, 5.549, 12.105], [0.291, 9.601, 12.031], [-1.018, 7.449, 12.082], [3.989, 4.568, 12.119], [2.337, 8.005, 12.101], [-5.82, 6.783, 13.223], [5.824, 6.258, 13.234], [-0.251, 2.758, 13.452], [-1.939, 5.494, 13.595], [-4.851, 4.456, 14.078], [-2.013, 9.162, 13.894], [0.12, 11.001, 14.103], [2.448, 3.588, 14.153], [3.475, 6.347, 14.185], [0.813, 7.66, 14.243], [0.343, 5.156, 14.5], [-2.613, 2.978, 14.632], [-3.556, 7.197, 14.704], [-5.858, 6.807, 15.886], [6.001, 6.316, 15.89], [-1.219, 7.229, 15.994], [-0.337, 3.286, 16.127], [3.12, 8.196, 16.143], [-3.045, 5.094, 16.17], [4.14, 3.828, 16.157], [0.468, 9.665, 16.204], [1.779, 5.685, 16.337], [3.906, 6.072, 17.544], [1.907, 3.344, 17.513], [-2.504, 2.858, 17.568], [-3.555, 7.204, 17.525], [-1.645, 9.701, 17.567], [0.132, 0.913, 17.58], [-5.211, 4.782, 17.545], [0.89, 7.638, 17.628], [-0.663, 5.314, 17.65], [1.567, 5.519, 18.871], [3.084, 8.122, 18.791], [-2.952, 5.067, 18.783], [3.991, 3.856, 18.812], [5.897, 6.299, 18.838], [-0.284, 3.09, 18.799], [-1.328, 7.495, 18.739], [0.546, 9.856, 18.85], [-5.596, 6.826, 18.805], [1.856, 3.403, 20.214], [3.668, 6.001, 20.204], [-2.505, 2.905, 20.178], [-3.41, 7.205, 20.18], [-1.645, 9.647, 20.202], [0.147, 0.951, 20.248], [-0.731, 5.308, 20.2], [0.921, 7.686, 20.212], [-5.104, 4.691, 20.198], [1.508, 5.546, 21.612], [3.106, 8.095, 21.593], [-2.923, 5.09, 21.605], [3.997, 3.833, 21.603], [5.81, 6.304, 21.616], [-0.339, 3.117, 21.613], [-1.257, 7.476, 21.605], [0.569, 9.851, 21.614], [-5.534, 6.802, 21.624], [1.852, 3.39, 22.85], [3.637, 5.967, 22.844], [-2.552, 2.913, 22.832], [-3.422, 7.239, 22.842], [-1.662, 9.655, 22.831], [0.148, 0.957, 22.86], [-0.696, 5.318, 22.823], [0.956, 7.674, 22.841], [-5.089, 4.683, 22.856], [1.46, 5.56, 24.278], [3.135, 8.065, 24.233], [-2.896, 5.088, 24.238], [4.008, 3.81, 24.27], [5.792, 6.27, 24.237], [-0.321, 3.157, 24.243], [-1.225, 7.466, 24.231], [0.527, 9.869, 24.234], [-5.552, 6.829, 24.278], [1.875, 3.417, 25.692], [3.632, 5.922, 25.673], [-2.538, 2.904, 25.572], [-3.427, 7.264, 25.675], [-1.695, 9.614, 25.62], [0.135, 0.989, 25.618], [-0.68, 5.332, 25.654], [0.947, 7.684, 25.627], [-5.09, 4.677, 25.573]]}}, {"contact_face": "(001)", "contact_strains_percent": [2.5, -3.4], "area_angstrom2": 87.0, "formula": "Cu54Ge54Si55Ti53", "electron_barrier_eV": 0.52, "hole_barrier_eV": 0.52, "interface_energy_J_per_m2": -0.2, "rough_electron_barriers_at_the_semiconductors_upper_and_lower_faces_from_the_field_in_its_middle_eV": [0.43, 0.61], "depth_of_the_deepest_atom_whose_bonding_differs_from_the_bulks_angstrom": 4.1, "k_mesh": [4, 2, 1], "largest_force_eV_per_angstrom": 0.056, "relaxation_settled": true, "thickest_mixed_layer_angstrom": 3.8, "contact_atoms": 107, "contact_atoms_over_3.6_angstrom_from_the_semiconductors": 63, "structure_from_the_learned_potential": {"lattice_angstrom": [[3.921, 5.545, 0.0], [-11.762, 5.545, 0.0], [-0.533, 2.84, 42.352]], "species": ["Cu", "Cu", "Cu", "Cu", "Cu", "Cu", "Cu", "Cu", "Cu", "Ti", "Ti", "Ti", "Ti", "Ti", "Ti", "Ti", "Ti", "Ge", "Ge", "Si", "Si", "Si", "Ti", "Ti", "Ti", "Ti", "Ti", "Ge", "Si", "Ge", "Ti", "Ti", "Si", "Ge", "Ge", "Ge", "Si", "Ti", "Ge", "Si", "Ge", "Ge", "Si", "Ge", "Si", "Si", "Si", "Ge", "Si", "Si", "Si", "Ge", "Ge", "Ge", "Ge", "Si", "Si", "Si", "Si", "Si", "Ge", "Ge", "Ge", "Ge", "Si", "Si", "Si", "Si", "Ge", "Ge", "Ge", "Ge", "Si", "Si", "Si", "Si", "Ge", "Ge", "Ge", "Ge", "Si", "Si", "Si", "Si", "Ge", "Ge", "Ge", "Ge", "Si", "Si", "Si", "Si", "Ge", "Ge", "Ge", "Ge", "Si", "Si", "Si", "Si", "Ge", "Ge", "Ge", "Ge", "Si", "Si", "Si", "Si", "Ge", "Ge", "Ge", "Ge", "Ge", "Si", "Si", "Ge", "Ge", "Ge", "Si", "Si", "Ti", "Ge", "Ge", "Si", "Ge", "Ti", "Si", "Si", "Ge", "Si", "Ti", "Ge", "Si", "Si", "Ge", "Ti", "Ti", "Ti", "Ti", "Ti", "Ti", "Ti", "Si", "Si", "Ti", "Ti", "Ti", "Ti", "Ti", "Ti", "Ti", "Ti", "Ti", "Cu", "Cu", "Cu", "Cu", "Cu", "Cu", "Cu", "Cu", "Cu", "Cu", "Cu", "Cu", "Cu", "Cu", "Cu", "Cu", "Cu", "Cu", "Ti", "Ti", "Ti", "Ti", "Ti", "Ti", "Ti", "Ti", "Ti", "Cu", "Cu", "Cu", "Cu", "Cu", "Cu", "Cu", "Cu", "Cu", "Cu", "Cu", "Cu", "Cu", "Cu", "Cu", "Cu", "Cu", "Cu", "Ti", "Ti", "Ti", "Ti", "Ti", "Ti", "Ti", "Ti", "Ti", "Cu", "Cu", "Cu", "Cu", "Cu", "Cu", "Cu", "Cu", "Cu"], "cartesian_positions_angstrom": [[-8.298, 4.694, -17.574], [-4.978, 7.328, -17.429], [-1.979, 6.641, -17.355], [-2.658, 3.565, -17.311], [-11.572, 5.728, -17.322], [-8.308, 8.429, -17.373], [0.636, 6.584, -17.245], [0.737, 2.898, -17.324], [-5.756, 4.701, -17.512], [-6.226, 9.409, -16.262], [-0.724, 4.731, -16.152], [2.275, 4.627, -15.823], [-7.11, 6.121, -15.976], [-3.873, 5.44, -15.89], [-3.026, 8.6, -15.846], [-9.652, 6.92, -15.767], [-1.291, 1.84, -15.783], [-4.108, 2.825, -15.26], [-5.258, 7.44, -14.913], [0.523, 3.27, -14.602], [-7.396, 11.018, -14.682], [-1.854, 6.479, -14.629], [-7.795, 8.522, -14.243], [0.617, 6.071, -14.006], [-5.706, 4.876, -13.747], [-2.099, 3.907, -13.841], [-5.306, 9.723, -13.686], [-7.954, 6.24, -13.376], [2.227, 4.326, -13.108], [-1.084, 1.342, -13.029], [-3.602, 7.249, -13.009], [-10.331, 7.256, -12.722], [-6.087, 7.542, -12.296], [-3.764, 4.68, -11.943], [-7.296, 10.184, -12.021], [0.08, 3.933, -11.947], [-3.189, 2.19, -11.92], [-1.354, 6.067, -11.895], [-7.755, 4.12, -11.601], [-5.664, 2.976, -11.646], [-9.765, 7.046, -10.023], [-2.012, 1.363, -9.879], [-11.694, 5.615, -9.862], [-5.94, 6.956, -9.883], [-3.894, 5.659, -9.782], [0.041, 5.424, -9.791], [-7.885, 5.558, -9.713], [-1.919, 7.041, -9.584], [-9.781, 8.288, -7.952], [-1.978, 2.718, -7.88], [-5.906, 8.339, -7.904], [-7.86, 9.731, -7.903], [-3.864, 4.202, -7.845], [-0.011, 4.072, -7.834], [-7.86, 4.165, -7.789], [-5.844, 2.871, -7.701], [-7.856, 5.562, -5.856], [-3.917, 5.568, -5.876], [0.01, -0.005, -5.907], [0.011, 5.51, -5.898], [-5.892, 6.949, -5.915], [-1.933, 6.914, -5.842], [-9.803, 6.956, -5.922], [-1.96, 1.37, -5.888], [-5.881, 8.317, -3.921], [-5.881, 2.772, -3.921], [1.96, 2.772, -3.921], [-1.96, 2.772, -3.921], [-7.841, 4.158, -3.921], [-3.921, 4.158, -3.921], [-7.841, 9.703, -3.921], [0.0, 4.158, -3.921], [-7.841, 5.545, -1.96], [-3.921, 5.545, -1.96], [0.0, 0.0, -1.96], [0.0, 5.545, -1.96], [-5.881, 6.931, -1.96], [-1.96, 6.931, -1.96], [-9.802, 6.931, -1.96], [-1.96, 1.386, -1.96], [-5.881, 8.317, 0.0], [-5.881, 2.772, 0.0], [1.96, 2.772, 0.0], [-1.96, 2.772, 0.0], [-7.841, 4.158, 0.0], [-3.921, 4.158, 0.0], [-7.841, 9.703, 0.0], [0.0, 4.158, 0.0], [-7.841, 5.545, 1.96], [-3.921, 5.545, 1.96], [0.0, 0.0, 1.96], [0.0, 5.545, 1.96], [-5.881, 6.931, 1.96], [-1.96, 6.931, 1.96], [-9.802, 6.931, 1.96], [-1.96, 1.386, 1.96], [-5.881, 8.317, 3.921], [-5.881, 2.772, 3.921], [1.96, 2.772, 3.921], [-1.96, 2.772, 3.921], [-7.841, 4.158, 3.921], [-3.921, 4.158, 3.921], [-7.841, 9.703, 3.921], [0.0, 4.158, 3.921], [-7.827, 5.605, 5.828], [-3.918, 5.475, 5.941], [0.007, -0.044, 5.941], [-0.036, 5.596, 5.857], [-5.828, 6.923, 5.874], [-2.016, 6.941, 5.88], [-9.828, 6.937, 5.863], [-1.947, 1.373, 5.899], [-7.859, 4.164, 7.707], [1.878, 2.872, 7.737], [-1.955, 2.776, 7.871], [-7.81, 9.619, 7.928], [-0.063, 4.241, 7.827], [-3.856, 4.443, 8.148], [-5.826, 8.224, 7.903], [-2.044, 8.213, 7.934], [-0.024, 7.626, 9.349], [-10.042, 6.904, 9.53], [-5.571, 6.317, 9.478], [-7.939, 5.638, 9.623], [-2.518, 6.136, 9.738], [-3.778, 8.455, 10.078], [-7.744, 10.659, 10.125], [-0.356, 5.203, 10.052], [-1.541, 2.266, 10.394], [-3.536, 3.571, 11.302], [1.759, 5.391, 11.366], [-5.599, 10.102, 11.367], [-9.378, 8.096, 11.496], [-5.946, 7.698, 11.544], [-5.87, 4.094, 11.784], [-1.19, 7.127, 12.042], [-4.131, 6.002, 11.977], [-1.295, 4.298, 12.323], [0.276, 1.279, 12.22], [-7.655, 6.022, 12.324], [-7.626, 9.255, 12.628], [-3.988, 8.516, 12.827], [-2.276, 1.821, 12.945], [1.179, 3.77, 13.16], [-3.646, 3.671, 14.003], [0.046, 5.829, 14.262], [-5.616, 10.331, 14.185], [-6.049, 7.342, 14.19], [-9.084, 7.592, 14.268], [-2.827, 6.497, 14.317], [2.892, 5.452, 14.282], [-6.318, 4.195, 14.372], [-0.536, 2.701, 14.565], [-7.559, 9.276, 15.628], [-4.184, 8.355, 15.669], [-1.747, 4.567, 15.732], [-7.653, 5.88, 15.677], [-4.876, 5.716, 15.762], [-1.146, 7.728, 15.731], [-2.543, 1.947, 15.789], [1.428, 3.881, 15.782], [-10.844, 6.419, 15.786], [-2.899, 6.485, 16.988], [-3.717, 3.849, 16.934], [0.066, 5.742, 16.953], [-6.244, 7.532, 16.909], [-6.36, 4.019, 16.98], [-8.996, 7.641, 16.939], [-5.534, 10.164, 16.891], [-0.431, 2.766, 17.082], [2.788, 5.661, 16.939], [-4.267, 8.385, 18.317], [-4.897, 5.594, 18.364], [-1.195, 7.735, 18.357], [-7.53, 9.286, 18.26], [-7.724, 5.891, 18.302], [1.38, 4.002, 18.366], [-10.846, 6.516, 18.353], [-1.725, 4.659, 18.395], [-2.38, 1.834, 18.382], [-2.943, 6.474, 19.754], [-3.711, 3.823, 19.802], [0.134, 5.769, 19.798], [-6.301, 7.559, 19.698], [-6.359, 3.96, 19.722], [-8.967, 7.665, 19.687], [-5.556, 10.175, 19.691], [-0.4, 2.769, 19.785], [2.813, 5.669, 19.733], [-4.254, 8.306, 20.926], [-5.002, 5.68, 20.953], [-1.14, 7.617, 20.997], [-7.606, 9.422, 20.902], [-7.644, 5.808, 20.908], [1.45, 3.941, 20.977], [-10.82, 6.5, 20.944], [-1.688, 4.62, 21.029], [-2.414, 1.972, 21.021], [-3.032, 6.503, 22.376], [-3.638, 3.7, 22.445], [0.097, 5.828, 22.449], [-6.219, 7.437, 22.316], [-6.428, 4.004, 22.328], [-9.004, 7.739, 22.262], [-5.575, 10.241, 22.296], [-0.395, 2.874, 22.445], [2.883, 5.599, 22.352], [-4.262, 8.314, 23.722], [-5.078, 5.638, 23.754], [-1.216, 7.629, 23.719], [-7.574, 9.43, 23.692], [-7.63, 5.754, 23.696], [1.59, 3.905, 23.836], [-10.787, 6.503, 23.597], [-1.762, 4.711, 23.862], [-2.398, 2.003, 23.878]]}, "structure_relaxed_in_r2scan": {"lattice_angstrom": [[3.921, 5.545, 0.0], [-11.762, 5.545, 0.0], [-0.508, 2.766, 42.306]], "species": ["Cu", "Cu", "Cu", "Cu", "Cu", "Cu", "Cu", "Cu", "Cu", "Ti", "Ti", "Ti", "Ti", "Ti", "Ti", "Ti", "Ti", "Ge", "Ge", "Si", "Si", "Si", "Ti", "Ti", "Ti", "Ti", "Ti", "Ge", "Si", "Ge", "Ti", "Ti", "Si", "Ge", "Ge", "Ge", "Si", "Ti", "Ge", "Si", "Ge", "Ge", "Si", "Ge", "Si", "Si", "Si", "Ge", "Si", "Si", "Si", "Ge", "Ge", "Ge", "Ge", "Si", "Si", "Si", "Si", "Si", "Ge", "Ge", "Ge", "Ge", "Si", "Si", "Si", "Si", "Ge", "Ge", "Ge", "Ge", "Si", "Si", "Si", "Si", "Ge", "Ge", "Ge", "Ge", "Si", "Si", "Si", "Si", "Ge", "Ge", "Ge", "Ge", "Si", "Si", "Si", "Si", "Ge", "Ge", "Ge", "Ge", "Si", "Si", "Si", "Si", "Ge", "Ge", "Ge", "Ge", "Si", "Si", "Si", "Si", "Ge", "Ge", "Ge", "Ge", "Ge", "Si", "Si", "Ge", "Ge", "Ge", "Si", "Si", "Ti", "Ge", "Ge", "Si", "Ge", "Ti", "Si", "Si", "Ge", "Si", "Ti", "Ge", "Si", "Si", "Ge", "Ti", "Ti", "Ti", "Ti", "Ti", "Ti", "Ti", "Si", "Si", "Ti", "Ti", "Ti", "Ti", "Ti", "Ti", "Ti", "Ti", "Ti", "Cu", "Cu", "Cu", "Cu", "Cu", "Cu", "Cu", "Cu", "Cu", "Cu", "Cu", "Cu", "Cu", "Cu", "Cu", "Cu", "Cu", "Cu", "Ti", "Ti", "Ti", "Ti", "Ti", "Ti", "Ti", "Ti", "Ti", "Cu", "Cu", "Cu", "Cu", "Cu", "Cu", "Cu", "Cu", "Cu", "Cu", "Cu", "Cu", "Cu", "Cu", "Cu", "Cu", "Cu", "Cu", "Ti", "Ti", "Ti", "Ti", "Ti", "Ti", "Ti", "Ti", "Ti", "Cu", "Cu", "Cu", "Cu", "Cu", "Cu", "Cu", "Cu", "Cu"], "cartesian_positions_angstrom": [[-8.372, 4.754, -17.514], [-5.036, 7.315, -17.384], [-1.969, 6.724, -17.328], [-2.578, 3.636, -17.32], [-11.578, 5.688, -17.357], [-8.352, 8.434, -17.359], [0.69, 6.648, -17.27], [0.709, 2.989, -17.34], [-5.757, 4.679, -17.373], [-6.279, 9.33, -16.195], [-0.716, 4.903, -16.106], [2.282, 4.678, -15.842], [-7.163, 6.119, -15.879], [-3.796, 5.502, -15.833], [-3.145, 8.566, -15.814], [-9.745, 6.919, -15.843], [-1.237, 1.883, -15.803], [-4.041, 2.803, -15.354], [-5.304, 7.395, -14.825], [0.56, 3.321, -14.619], [-7.406, 10.995, -14.638], [-1.836, 6.587, -14.527], [-7.982, 8.476, -14.283], [0.634, 6.092, -13.966], [-5.721, 4.618, -13.844], [-2.081, 3.935, -13.821], [-5.208, 9.774, -13.741], [-7.765, 6.237, -13.172], [2.222, 4.359, -13.045], [-1.051, 1.504, -13.063], [-3.592, 7.387, -12.93], [-10.261, 7.283, -12.734], [-6.099, 7.755, -12.138], [-3.794, 4.745, -11.959], [-7.217, 10.114, -12.024], [0.064, 3.976, -11.947], [-3.172, 2.23, -11.898], [-1.371, 6.145, -11.864], [-7.702, 4.167, -11.583], [-5.601, 3.01, -11.577], [-9.754, 7.056, -10.044], [-2.004, 1.351, -9.891], [-11.675, 5.607, -9.864], [-5.926, 6.984, -9.808], [-3.909, 5.648, -9.738], [0.055, 5.399, -9.778], [-7.882, 5.579, -9.678], [-1.931, 7.009, -9.553], [-9.79, 8.279, -7.948], [-1.983, 2.706, -7.875], [-5.904, 8.368, -7.848], [-7.874, 9.735, -7.893], [-3.878, 4.185, -7.819], [-0.019, 4.067, -7.821], [-7.849, 4.174, -7.769], [-5.853, 2.858, -7.681], [-7.853, 5.568, -5.846], [-3.915, 5.565, -5.867], [-0.0, -0.001, -5.901], [0.008, 5.508, -5.889], [-5.887, 6.947, -5.898], [-1.934, 6.91, -5.833], [-9.807, 6.955, -5.921], [-1.968, 1.37, -5.884], [-5.881, 8.317, -3.921], [-5.881, 2.772, -3.921], [1.96, 2.772, -3.921], [-1.96, 2.772, -3.921], [-7.841, 4.158, -3.921], [-3.921, 4.158, -3.921], [-7.841, 9.703, -3.921], [0.0, 4.158, -3.921], [-7.841, 5.545, -1.96], [-3.921, 5.545, -1.96], [0.0, 0.0, -1.96], [0.0, 5.545, -1.96], [-5.881, 6.931, -1.96], [-1.96, 6.931, -1.96], [-9.802, 6.931, -1.96], [-1.96, 1.386, -1.96], [-5.881, 8.317, 0.0], [-5.881, 2.772, 0.0], [1.96, 2.772, 0.0], [-1.96, 2.772, 0.0], [-7.841, 4.158, 0.0], [-3.921, 4.158, 0.0], [-7.841, 9.703, 0.0], [0.0, 4.158, 0.0], [-7.841, 5.545, 1.96], [-3.921, 5.545, 1.96], [0.0, 0.0, 1.96], [0.0, 5.545, 1.96], [-5.881, 6.931, 1.96], [-1.96, 6.931, 1.96], [-9.802, 6.931, 1.96], [-1.96, 1.386, 1.96], [-5.881, 8.317, 3.921], [-5.881, 2.772, 3.921], [1.96, 2.772, 3.921], [-1.96, 2.772, 3.921], [-7.841, 4.158, 3.921], [-3.921, 4.158, 3.921], [-7.841, 9.703, 3.921], [0.0, 4.158, 3.921], [-7.829, 5.601, 5.816], [-3.91, 5.48, 5.931], [0.006, -0.029, 5.933], [-0.024, 5.602, 5.86], [-5.833, 6.921, 5.868], [-2.002, 6.946, 5.869], [-9.824, 6.94, 5.858], [-1.945, 1.384, 5.891], [-7.88, 4.125, 7.661], [1.879, 2.888, 7.721], [-1.947, 2.822, 7.829], [-7.826, 9.657, 7.926], [-0.048, 4.266, 7.834], [-3.842, 4.405, 8.113], [-5.869, 8.221, 7.874], [-2.021, 8.217, 7.91], [0.025, 7.587, 9.341], [-10.061, 6.917, 9.502], [-5.722, 6.312, 9.48], [-8.037, 5.598, 9.563], [-2.543, 6.244, 9.543], [-3.898, 8.395, 9.991], [-7.776, 10.72, 10.116], [-0.477, 5.198, 10.083], [-1.532, 2.266, 10.411], [-3.59, 3.47, 11.395], [1.69, 5.418, 11.324], [-5.588, 10.078, 11.303], [-9.363, 8.148, 11.412], [-6.019, 7.702, 11.511], [-5.975, 4.13, 11.57], [-1.334, 7.163, 12.081], [-4.18, 6.007, 11.851], [-1.305, 4.276, 12.362], [0.338, 1.296, 12.28], [-7.707, 6.056, 12.341], [-7.633, 9.287, 12.592], [-4.003, 8.494, 12.764], [-2.232, 1.784, 12.968], [1.219, 3.791, 13.104], [-3.608, 3.609, 14.023], [0.048, 5.797, 14.212], [-5.63, 10.378, 14.116], [-6.043, 7.283, 14.137], [-9.066, 7.614, 14.219], [-2.933, 6.459, 14.245], [2.913, 5.43, 14.26], [-6.302, 4.21, 14.221], [-0.485, 2.736, 14.524], [-7.514, 9.249, 15.588], [-4.224, 8.417, 15.588], [-1.753, 4.602, 15.693], [-7.648, 5.825, 15.637], [-4.916, 5.652, 15.75], [-1.158, 7.672, 15.636], [-2.494, 1.893, 15.755], [1.476, 3.865, 15.762], [-10.832, 6.446, 15.731], [-2.96, 6.52, 16.927], [-3.711, 3.798, 16.88], [0.114, 5.696, 16.912], [-6.234, 7.5, 16.866], [-6.354, 3.946, 16.906], [-8.949, 7.602, 16.902], [-5.545, 10.184, 16.866], [-0.418, 2.781, 17.04], [2.832, 5.637, 16.916], [-4.293, 8.376, 18.284], [-4.912, 5.556, 18.34], [-1.172, 7.686, 18.291], [-7.516, 9.261, 18.242], [-7.678, 5.844, 18.274], [1.435, 3.97, 18.332], [-10.832, 6.512, 18.31], [-1.739, 4.666, 18.337], [-2.373, 1.83, 18.341], [-2.972, 6.5, 19.718], [-3.703, 3.788, 19.761], [0.158, 5.725, 19.746], [-6.292, 7.52, 19.706], [-6.349, 3.896, 19.709], [-8.943, 7.613, 19.673], [-5.565, 10.19, 19.677], [-0.394, 2.786, 19.728], [2.84, 5.65, 19.708], [-4.278, 8.32, 20.925], [-4.997, 5.647, 20.937], [-1.126, 7.579, 20.947], [-7.594, 9.378, 20.884], [-7.633, 5.761, 20.9], [1.488, 3.896, 20.932], [-10.819, 6.5, 20.914], [-1.698, 4.639, 20.971], [-2.396, 1.946, 20.96], [-3.021, 6.492, 22.342], [-3.644, 3.687, 22.388], [0.143, 5.801, 22.377], [-6.224, 7.412, 22.352], [-6.407, 3.981, 22.327], [-8.978, 7.689, 22.253], [-5.596, 10.214, 22.295], [-0.39, 2.842, 22.356], [2.898, 5.569, 22.322], [-4.252, 8.283, 23.743], [-5.041, 5.63, 23.753], [-1.175, 7.595, 23.698], [-7.582, 9.374, 23.724], [-7.647, 5.72, 23.722], [1.564, 3.878, 23.76], [-10.8, 6.487, 23.6], [-1.704, 4.655, 23.785], [-2.384, 1.975, 23.804]]}}], "notes_on_the_results": {"notes": ["in all of its cells the two crystals have mixed, so the interface isn't abrupt: the barrier there is that of the mixed layer found, and not of the contact's own crystal and face, and the interface energy includes the heat of that reaction, as far as this thin cell and short search let it go", "the search could add or remove atoms at the chemical potentials given, as if from a reservoir, and the interface energy includes what that gained; had the two crystals been their only source, with pure elements left over, the same cells would give 0.16 J/m², or less if those elements reacted in turn"]}, "run_times": ["structure search with the learned potential PET-MAD, 3 runs (216 to 258 atoms): 742 to 2,094 s each on 16 vCPUs (AMD EPYC, Intel Xeon).", "r²SCAN relaxation in our DFT code, 2 runs (216 to 218 atoms): 603 to 1,058 s each on 60 vCPUs (Intel Xeon).", "r²SCAN single point in our DFT code (218 atoms): 1,296 s on 60 vCPUs (AMD EPYC).", "r²SCAN single point in our DFT code (216 atoms): 139 s on 60 vCPUs (AMD EPYC)."]}